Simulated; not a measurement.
{"series": "Loss of OMe from W(OMe)Z5 as a radical, in the gas", "what_changes": "the ligand Z, which stays", "about": "These values are gathered from the members' own records, and the series may have further members that aren't given here. A pair of members is compared in the methods that have both. The methods disagree on it if two put it in opposite orders, each by more than any stated margin, and it's otherwise too close to tell if one is within that margin. Signs are counted likewise. A percentage is null where the mean size is within the margin. Agreement between methods doesn't show that they're right.", "quantities": [{"quantity": "the reaction's enthalpy at 298 K, in kJ/mol", "methods_and_checks": ["Single points, in Gaussian bases, on PBE0-D3(BJ) structures, with shared vibrational and spin–orbit terms. CCSD(T) is in a triple-zeta basis, with MP2's correction to quadruple zeta. A member may never have been made. The check that follows covers only the members that are marked as within it. On 30 measured transition metals' bond enthalpies (nearly all to F, Cl or methyl, and none of them to Zr or Hf), ωB97M-V is off by a mean of 18 kJ/mol (4.8%), and passes the marks that were set beforehand."], "members": [{"member": "WF5(OMe) (Z = F)", "note": "ωB97M-V's reaction energy is 31 kJ/mol below CCSD(T)'s 413 (both electronic), so the main value is unsure.", "ωB97M-V": 358.6, "PBE0-D3(BJ)": 364.4, "r²SCAN-D4": 392.4, "ωB97M(2)": 383.7, "CCSD(T)": 389.3}, {"member": "WCl5(OMe) (Z = Cl)", "note": "ωB97M-V's reaction energy is 32 kJ/mol below CCSD(T)'s 300 (both electronic), so the main value is unsure. WCl5 has a degenerate ground state, whose spin–orbit lowering (about 13 kJ/mol to first order) is treated only roughly, and may be missed in part or wholly. Every method shares that error.", "ωB97M-V": 244.3, "PBE0-D3(BJ)": 256.4, "r²SCAN-D4": 280.1, "ωB97M(2)": 278.1, "CCSD(T)": 276.4}, {"member": "W(OMe)6 (Z = OMe, methoxo)", "ωB97M-V": 304.3, "PBE0-D3(BJ)": 303.5, "r²SCAN-D4": 334.7, "ωB97M(2)": 328.1}], "agreement": {"margin": 4.0, "all methods": {"on_each_member's_sign": {"agree": 3, "disagree": 0}, "on_each_pair's_order": {"agree": 3, "disagree": 0}}, "PBE0-D3(BJ) against ωB97M-V": {"on_each_member's_sign": {"agree": 3, "disagree": 0}, "on_each_pair's_order": {"agree": 3, "disagree": 0}, "mean_difference": 5.7, "mean_absolute_difference_as_percent_of_the_mean_size": 2.1, "mean_absolute_difference_in_changes_between_members_as_percent_of_their_mean_size": 11.3}, "r²SCAN-D4 against ωB97M-V": {"on_each_member's_sign": {"agree": 3, "disagree": 0}, "on_each_pair's_order": {"agree": 3, "disagree": 0}, "mean_difference": 33.3, "mean_absolute_difference_as_percent_of_the_mean_size": 11.0, "mean_absolute_difference_in_changes_between_members_as_percent_of_their_mean_size": 4.7}, "ωB97M(2) against ωB97M-V": {"on_each_member's_sign": {"agree": 3, "disagree": 0}, "on_each_pair's_order": {"agree": 3, "disagree": 0}, "mean_difference": 27.6, "mean_absolute_difference_as_percent_of_the_mean_size": 9.1, "mean_absolute_difference_in_changes_between_members_as_percent_of_their_mean_size": 8.7}, "CCSD(T) against ωB97M-V": {"on_each_member's_sign": {"agree": 2, "disagree": 0}, "on_each_pair's_order": {"agree": 1, "disagree": 0}, "mean_difference": 31.4, "mean_absolute_difference_as_percent_of_the_mean_size": 10.4, "mean_absolute_difference_in_changes_between_members_as_percent_of_their_mean_size": 1.2}}}, {"quantity": "the length of the bond that breaks, in Å", "methods_and_checks": ["Relaxed in PBE0-D3(BJ), in the DFT code. On 33 measured gas-phase bond lengths, PBE0-D3(BJ) is off by a mean of 0.009 Å (0.5%), and passes the marks that were set beforehand."], "members": [{"member": "WF5(OMe) (Z = F)", "PBE0-D3(BJ)": 1.81}, {"member": "WCl5(OMe) (Z = Cl)", "PBE0-D3(BJ)": 1.814}, {"member": "W(OMe)6 (Z = OMe, methoxo)", "PBE0-D3(BJ)": 1.907}]}]}